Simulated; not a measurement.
{"film": "amorphous InGaZnO₄ of low density (5.53 g/cm³)", "defect": "one added H", "method": "Plane-wave PAW DFT in VASP 6.6.1, with the potentials In_d, Ga_d_GW, Zn, O and H, at 450 eV, in a periodic amorphous cell of about 72 metal atoms, made self-consistent at the one k-point (¼, ¼, ¼). Each run begins with a rough one in PBEsol, which in a charged cell gives a BRMIX warning, as it starts from neutral atoms. Every run is a single point at a structure that r²SCAN relaxed in our DFT code, in a cell that a learned potential had quenched. A defect's structure is a minimum from a search about one site. It needn't be the lowest there, nor its charge the stable one. The cell has one defect for about 100 O, and a uniform background cancels any charge. Its O are matched to the perfect film's by the least movement, which also names any vacant site, and a distance from the defect is from the nearest of that site and its H. r²SCAN and LAK are meta-GGAs, and HSE06 is a screened hybrid. A shift is a core electron's binding energy, as XPS sees it, less its element's mean in the perfect cell. An initial-state shift has no hole, and is that of the depth of r²SCAN's 1s level, for the metals too. A shift with the hole comes from the cost in total energy of taking an electron from one atom's O 1s, In 3d, Ga 2p or Zn 2p shell and out of the cell, while the valence electrons relax, without spin, and the atoms and the other core electrons are held. That cost less the 1s level's depth is set against its mean over eight O, or two atoms of that metal, drawn at random from the perfect cell, and the difference is added to the initial-state shift. A defect's cell is aligned with the perfect one on the levels of the half of the atoms that lie furthest from the defect. The atoms described are any hydroxyl's O, the nearest metal to any H on metal and, where electrons are trapped, the nearby metal or pair of metals whose spheres gain most s electrons in r²SCAN. Beside an H, those must also match the metals that hold the electrons in our DFT code. If that leaves no O or no metal, the most changed one is added, which is that within 4 Å whose 1s level the defect moves most, up or down. In, Ga and Zn count as bonded to O within 2.65, 2.35 and 2.5 Å, and to H within 2.45, 2.2 and 2.25, and H to O within 1.3.", "film's_making": "The film is modelled by 8 cubic, periodic and stoichiometric cells of 168 atoms, with no surface and no hydrogen of their own. A learned potential cooled each from a melt, at 10 K/ps from 1,900 to 700 K, in a swollen box that it then released, which left it less dense, with wider voids. r²SCAN relaxed the cells to zero pressure, though a cube keeps a shear stress of about 1 GPa, and aged them: it put a vacancy (neutral, and +2) or a proton at each O, or a hydride beside each metal atom, relaxed, undid that and relaxed again, and kept any form that was over 0.04 eV lower with no O–O or metal–metal bond. A wider search can still find lower ones. A sputtered or ALD film isn't made so, and its structure may differ.", "known_errors": "An initial-state shift can have the wrong sign beside a defect: in our first 450 or so defects, r²SCAN's hole added 0.4 to 1.0 eV at a hydroxyl, and took 0.3 to 1.0 eV from a metal with trapped electrons, 0.2 ± 0.1 from a hydride's metal and 0.1 ± 0.2 from an O beside a vacancy. Beside a charged defect that was alone, with no free carriers, the shifts would be roughly 0.2 eV higher for each positive charge and lower for each negative one, which can be 100% of them, and that isn't added. The few drawn atoms leave the zero of the shifts with a hole unsure by about 0.04 eV, or 8% of a shift of 0.5 eV. In five defects' cells, a cutoff of 600 eV or four k-points moved r²SCAN's shifts by at most 0.01 eV, or 2% of their mean size. Between gases, such shifts were within about 5% of those of PySCF with all electrons, though each metal had only two or three gases. No larger cell was tried, and no second code has repeated a film.", "lab_check": "Against hydroxyls' measured O 1s shifts in eight crystalline hydroxides and oxyhydroxides, r²SCAN's were 14% (0.16 eV) off on average, mostly too small, which passes our bar of 25%. LAK's and HSE06's were 12% off. In amorphous InGaZnO₄, ZnGa₂O₄ and ZnAl₂O₄, seven separations of O 1s from a metal's line, less the same in that metal's own oxide, were 92% (0.23 eV) off in r²SCAN, which misses that bar, though the sources themselves scatter by 0.1 to 0.3 eV. The shifts of metal–metal bonds in GaSe and InSe had the right sign and were 33% too small, but are too few for a test. No shift at a vacancy or a hydride was checked.", "series": "XPS shifts: added H atoms in amorphous InGaZnO₄ of low density (5.53 g/cm³)", "cell": {"name": "cell 6, site 106", "atoms_with_no_defect": "In24 Ga24 Zn24 O96", "side_Å": 13.27, "film's_density_g/cm³": 5.53}, "charge": "+1", "hydrogen_is": "a hydroxyl", "atoms_within_4_Å_of_the_defect_or_described_below,_by_their_numbers_in_this_cell,_xyz_in_Å": "H 168: 0.00 0.00 0.00; O 106: 0.38 -0.71 0.57; O 128: -0.89 1.11 -1.11; In 2: 1.74 -0.02 1.95; In 9: 0.43 -2.58 -0.39; O 122: -0.75 -1.74 -1.91; Ga 37: -2.54 1.12 -0.36; O 135: 1.92 1.88 1.17; Zn 68: 0.38 2.49 -1.81; In 21: -0.79 -0.03 -3.01; O 146: 0.17 1.20 3.12; O 109: -2.89 1.38 1.43; O 105: -3.47 -0.54 -0.48; O 138: 2.28 2.15 -1.65; Zn 48: -2.66 -2.20 -1.40; Zn 70: -1.81 1.40 3.10; Ga 47: 1.05 2.77 2.56; O 150: 0.39 -3.70 1.34; O 83: 0.52 1.46 -3.64", "about_this_form": ["A wider search in r²SCAN has since found a lower form at this site and charge.", "The film doesn't go back once this defect is undone, so its changes include a lasting rearrangement."], "atoms": [{"line": "O 1s of atom 106", "is": "a hydroxyl's O", "neighbours_(and_how_many_O_each_metal_has)": "In at 2.06 Å (5 O), In at 2.10 Å (6 O); H at 0.988 Å", "from_the_defect_Å": 0.99, "in_the_perfect_film": "Ga at 1.89 Å (4 O), In at 2.06 Å (5 O), In at 2.16 Å (6 O)", "moved_from_there_Å": 1.31, "initial-state_shift_in_r²SCAN_eV": 0.58, "of_which_the_change_from_the_perfect_film_eV": 0.26, "shift_with_the_hole_eV": {"r²SCAN": 1.16, "LAK": 1.28, "HSE06": 1.21}}, {"line": "In 3d of atom 9", "is": "the most changed metal within 4 Å", "neighbours": "O at 2.06, 2.10, 2.10, 2.14, 2.20 and 2.56 Å; nearest metal Ga at 3.10 Å", "from_the_defect_Å": 2.64, "in_the_perfect_film": "O at 2.09, 2.16, 2.16, 2.18, 2.18 and 2.52 Å; nearest metal Ga at 3.06 Å", "moved_from_there_Å": 0.17, "initial-state_shift_in_r²SCAN_eV": -0.38, "of_which_the_change_from_the_perfect_film_eV": -0.33, "shift_with_the_hole_eV": {"r²SCAN": -0.28, "LAK": -0.3, "HSE06": -0.3}}], "other_atoms_within_4_Å": {"columns": "the atom (and its neighbours), its distance from the defect in Å, its initial-state shift in r²SCAN, and the change in that from the perfect film, in eV", "rows": ["O 128 (InGaZn) 1.81 0.10 0.28", "In 2 (5 O) 2.62 0.37 0.02", "O 122 (In2Zn2) 2.70 -0.33 -0.15", "Ga 37 (4 O) 2.80 0.33 0.05", "O 135 (In2Ga) 2.93 -0.14 -0.23", "Zn 68 (4 O) 3.10 0.30 0.03", "In 21 (5 O) 3.12 -0.33 0.01", "O 146 (InGaZn2) 3.34 0.31 -0.01", "O 109 (InGaZn2) 3.51 0.49 -0.02", "O 105 (InGaZn2) 3.54 0.26 0.01", "O 138 (In2Zn) 3.54 -0.18 -0.01", "Zn 48 (4 O) 3.72 0.04 -0.03", "Zn 70 (4 O) 3.85 -0.34 -0.03", "Ga 47 (4 O) 3.91 0.19 -0.06", "O 150 (InGaZn, was In2GaZn) 3.95 -0.19 -0.15", "O 83 (In2Zn2) 3.96 0.29 0.00"]}, "initial-state_shifts_in_r²SCAN_of_the_cell's_95_O_other_than_a_hydroxyl's": {"mean_change_from_the_perfect_film_of_the_9_within_4_Å_eV": -0.03, "greatest_eV": {"here": 0.79, "at_the_same_sites_in_the_perfect_film": 0.86}, "number_over_+0.8_eV": {"here": 0, "at_the_same_sites_in_the_perfect_film": 1}}, "rough_addition_to_the_shifts_beside_the_defect_if_it_were_alone,_with_no_background_or_free_carriers,_as_a_point_charge_in_the_film's_calculated_static_permittivity_eV": 0.23, "mean_seconds_for_one_hole_on_16_vCPUs,_with_the_last_two_starting_from_r²SCAN's_orbitals": {"the start in PBEsol": 360, "r²SCAN": 546, "LAK": 507, "HSE06": 3296}, "run_times": ["r²SCAN ground state, with core levels and field gradients, in VASP, 2 runs (168 to 169 atoms): 768 to 847 s each on 16 vCPUs (AMD EPYC, Intel Xeon).", "single points with a core hole in r²SCAN, then LAK, then HSE06, in VASP, 2 runs (169 atoms): 3,971 to 5,449 s each on 16 vCPUs (AMD EPYC).", "LAK ground state, with core levels and field gradients, in VASP (169 atoms): 911 s on 16 vCPUs (AMD EPYC).", "HSE06 ground state, with core levels and field gradients, in VASP (169 atoms): 3,960 s on 16 vCPUs (AMD EPYC)."]}